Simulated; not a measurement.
{"formula": "ZnWO4", "space_group": "P2/c", "property": "relaxed structure and ground state", "method": {"name": "RPBE", "program": "dft", "in_general": "The crystal is relaxed with density functional theory in a plane-wave PAW code, using RPBE, a GGA functional, with spin. DFT starts from a learned potential's guess (PET-MAD or PET-OMat) where that lies near the starting structure, and from the starting structure too where the guess goes far. A few collinear magnetic orders are tried wherever a moment survives, and the relaxation keeps the starting symmetry unless such an order lowers it. All this is at 0 K, for perfectly ordered crystals, without zero-point energy, spin–orbit coupling, a Hubbard U or long-range dispersion forces."}, "structure": {"cell": {"a": 4.92, "b": 7.512, "c": 4.86, "beta": 95.91}, "sites": [["Zn", "2e", 0, 0.2988, 0.25], ["W", "2f", 0.5, 0.653, 0.25], ["O", "4g", 0.2629, 0.2017, 0.5572], ["O", "4g", 0.2821, 0.421, 0.0351]], "relaxed_in": "RPBE", "starting_structure": "a measured one from the Crystallography Open Database", "before_relaxation": {"space_group": "P2/c", "cell": {"a": 4.699, "b": 5.729, "c": 4.937, "beta": 90.61}, "sites": [["Zn", "2e", 0, 0.184, 0.25], ["W", "2f", 0.5, 0.6826, 0.25], ["O", "4g", 0.2435, 0.1223, 0.6004], ["O", "4g", 0.2831, 0.3949, 0.0637]]}}, "values": {"volume_Å3_per_atom": 14.89, "density_g_per_cm3": 5.82, "formation_energy_eV_per_atom": -1.792, "band_gap_eV": 3.49, "least_direct_gap_eV": 3.59, "magnetic_order": "none"}, "measured": ["Measured at 293 K: a = 4.699 Å, b = 5.729 Å, c = 4.937 Å and β = 90.61° (Acta Chemica Scandinavica, 1999; COD 1520641). The relaxed volume is 34.4% larger. In the measured cell, the relaxed fractional coordinates put every atom within 0.66 Å of its measured place."], "notes_on_the_results": {"notes": ["Relaxed ZnWO₄: space group P2/c, 12 atoms in the primitive cell, 14.89 Å³ per atom, 5.82 g/cm³", "Neighbours: Zn has 4 O (2 at 2.01 and 2 at 2.04 Å) [ZnO₄, with angles of 97, 102, 126 and 137°]. W has 6 O (2 at 1.79, 2 at 1.92 and 2 at 2.25 Å) [WO₆ octahedron, uneven bonds, angles 73 to 105°]. O1 has 1 W at 1.79 Å and 1 Zn at 2.01 Å (W–O–Zn 120°). O2 has 2 W at 1.92 and 2.25 Å and 1 Zn at 2.04 Å. The shortest Zn–W distance is 3.29 Å, W–W 3.35 Å and Zn–Zn 3.88 Å.", "The strongest bonds, judged by their lengths, form layers, and the shortest contact between those is O–O at 3.88 Å.", "DFT ends in this structure from a learned potential's guess, which lay near the starting structure.", "Formation energy: −1.792 eV per atom, from hcp Zn (space group P6_3/mmc), bcc W (space group Im-3m) and O₂ molecules.", "Magnetism: no moments survive from a start with parallel spins.", "Band gap (RPBE): 3.49 eV, indirect, from a point near k = (0.2, 0.5, 0.36) to a point near k = (0.17, 0.5, −0.21). The least direct gap is 3.59 eV, at a point near k = (0.15, 0.5, −0.22). Here k is in the reciprocal axes of the conventional cell."]}, "run_times": {"this_calculation": ["RPBE single point (12 atoms, 72 k-points, spin-polarised): 11 s on 4 vCPUs (Intel Xeon).", "RPBE relaxation, 2 runs (12 atoms): 28 s (60 k-points, 8 steps) and 1.8 min (72 k-points, 33 steps) on 4 vCPUs (Intel Xeon).", "RPBE relaxation (12 atoms, 216 k-points, 2 steps): 5 s on 16 vCPUs (Intel Xeon).", "RPBE single point with band energies, 4 runs (12 atoms, 60 k-points): from 9 s (bands at 73 k-points) to 14 s (bands at 138 k-points) on 4 vCPUs (Intel Xeon), summing to 44 s.", "Together these used 14 vCPU-minutes."]}}